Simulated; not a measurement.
{"material": "amorphous Al₀.₉Ga₀.₁O₁.₅ on Si", "family": "amorphous insulators on silicon, germanium and other cubic channels", "design": {"channel": "Si", "host": "Al", "guest": "Ga", "share": 0.1, "nitrogen": 0}, "what": "one periodic stack of amorphous Al₀.₉Ga₀.₁O₁.₅ and Si(001), with two interfaces", "formula": "Al49Ga5O97Si88", "method": "A stack is periodic, with two abrupt interfaces on Si(001), and has no native oxide, interlayer, hydrogen or fixed charge. The insulator has just enough extra anions to take the electrons of the faces' cut bonds. The insulator was melted and quenched between the faces by the learned potential PET-MAD, with every mass set to 25 u, under restraints that keep the channel whole, its back bonds free of anions, the anions apart and the film unpolarised. Then r²SCAN relaxed it for up to about eight steps at one k-point, with the channel's inner planes held, and lined up the two sides by the potentials at their atoms. The insulator's edges are medians over 6 cells of the glass alone, which PET-MAD quenched and r²SCAN relaxed. They are from PBE0 with 1/ε∞ of exact exchange, in one snapshot of PET-MAD's zero-point and 300 K vibrations. The channel's edges are HSE06's at r²SCAN's lattice, with the valence edge raised as spin–orbit coupling raises r²SCAN's. The code is our DFT code, but for the channel's lattice and spin–orbit shift and the glass's ε∞, which are VASP's.", "check_against_measurements": {"summary": "This method failed its check, against internal photoemission from one group on 12 channels and photoemission from seven groups on silicon. Between channels, a change in the insulator's conduction edge over the channel's valence edge was 0.68 eV off (root mean square), where 0.5 was allowed and predicting no change gives 0.70. A change of insulator was 0.69 eV off for electrons, against 0.64, and 0.87 for holes, against 0.92. Without silica, both were about twice as far off as predicting no change. Against internal photoemission, the conduction edges of insulators other than silica lay 0.5 eV too low on silicon, on average, and 0.5 eV too high on germanium. Barriers for holes were 0.7 eV too high on average, and Al₂O₃'s and HfO₂'s on silicon 0.9 to 2.3 eV too high. Nine of the alloy channels weren't compared, SiGe among them. The channel's gap, which the barrier for electrons subtracts, is unchecked, as are the density, the permittivity and the bonds.", "properties": {}}, "caveats": ["The potential feels no long-range field, and it sets where the ions near the interface end up, and so the interface's dipole. Melting eight pairs again in r²SCAN moved their mean barriers by up to 0.7 eV, and the standard errors leave that out.", "A stack has a gap if r²SCAN gives it over 0.3 eV at its one k-point. The others are averaged in, and the mean is unsound if they are the majority.", "By our own rule, a cell is partly crystallised if its cations' strongest Bragg peak is over half a perfect crystal's. Glassy ones have 0.15 to 0.4 of it, and some lie between.", "The hybrid's gaps of these glasses can miss those of real films by about 2 eV either way. Silica's is 9.9 eV against a measured 8.9 (Afanas'ev and Stesmans, 2000)."], "why_null": "On silicon, melts by this potential put the conduction edges of Al₂O₃, AlN and ZrO₂ 0.9 to 1.7 eV below those from internal photoemission, so such melts' barriers are left null where the cations are mostly Al or mostly Zr.", "against_photoemission": "This very pair wasn't compared. In the check's Al₂O₃ on Si, the insulator's conduction edge over the channel's valence edge is 1.37 eV below the median of 4 series of measurements (whose values span 0.6 eV), and the barrier for holes is 1.87 eV above the median of 6 series of measurements (whose values span 1.0 eV). This design may miss by another amount.", "this_stack": {"electron_barrier_ev": null, "hole_barrier_ev": null, "r2scan_gap_at_one_k_point_ev": 1.079}, "mean_of_all_stacks": {"electron_barrier_ev": null, "hole_barrier_ev": null, "percent_with_a_gap": 80.0}, "partly_crystallised": false, "strongest_bragg_peak_of_the_cations": 0.209, "mean_atom_of_the_channel_faces": {"bonds_to_insulator_anions": 2.0, "bonds_to_insulator_cations": 0.0, "bonds_along_the_face": 0.0, "share_with_under_four_bonds": 0.0}, "largest_force_left_ev_angstrom": 0.083, "quench_ps": 13.8, "structure_from_learned_potential": {"lattice_angstrom": [[10.88, 0.0, 0.0], [0.0, 10.88, 0.0], [0.0, 0.0, 31.186]], "sites_fractional": [["Si", 0.03, 0.0208, 0.435], ["Si", 0.23, 0.2329, 0.4391], ["Si", 0.0017, 0.5235, 0.4342], ["Si", 0.2192, 0.7214, 0.4366], ["Si", 0.5293, 0.0261, 0.4368], ["Si", 0.7539, 0.2238, 0.4398], ["Si", 0.5176, 0.5252, 0.4367], ["Si", 0.719, 0.7392, 0.4356], ["Si", 0.1191, 0.3746, 0.3951], ["Si", 0.3761, 0.1289, 0.3959], ["Si", 0.1297, 0.8741, 0.3926], ["Si", 0.3724, 0.6251, 0.3932], ["Si", 0.6351, 0.3759, 0.3983], ["Si", 0.8839, 0.1228, 0.3916], ["Si", 0.6207, 0.8806, 0.3909], ["Si", 0.8696, 0.6373, 0.3919], ["Si", 0.0011, 0.2526, 0.3486], ["Si", 0.2558, 0.0008, 0.3501], ["Si", 0.0001, 0.7556, 0.3486], ["Si", 0.2484, 0.4969, 0.3501], ["Si", 0.5043, 0.2543, 0.3519], ["Si", 0.7536, 0.0003, 0.3487], ["Si", 0.4959, 0.7507, 0.3489], ["Si", 0.7503, 0.5003, 0.3503], ["Si", 0.125, 0.125, 0.3053], ["Si", 0.375, 0.375, 0.3053], ["Si", 0.125, 0.625, 0.3053], ["Si", 0.375, 0.875, 0.3053], ["Si", 0.625, 0.125, 0.3053], ["Si", 0.875, 0.375, 0.3053], ["Si", 0.625, 0.625, 0.3053], ["Si", 0.875, 0.875, 0.3053], ["Si", 0.0, 0.0, 0.2616], ["Si", 0.25, 0.25, 0.2616], ["Si", 0.0, 0.5, 0.2616], ["Si", 0.25, 0.75, 0.2616], ["Si", 0.5, 0.0, 0.2616], ["Si", 0.75, 0.25, 0.2616], ["Si", 0.5, 0.5, 0.2616], ["Si", 0.75, 0.75, 0.2616], ["Si", 0.125, 0.375, 0.218], ["Si", 0.375, 0.125, 0.218], ["Si", 0.125, 0.875, 0.218], ["Si", 0.375, 0.625, 0.218], ["Si", 0.625, 0.375, 0.218], ["Si", 0.875, 0.125, 0.218], ["Si", 0.625, 0.875, 0.218], ["Si", 0.875, 0.625, 0.218], ["Si", 0.0, 0.25, 0.1744], ["Si", 0.25, 0.0, 0.1744], ["Si", 0.0, 0.75, 0.1744], ["Si", 0.25, 0.5, 0.1744], ["Si", 0.5, 0.25, 0.1744], ["Si", 0.75, 0.0, 0.1744], ["Si", 0.5, 0.75, 0.1744], ["Si", 0.75, 0.5, 0.1744], ["Si", 0.125, 0.125, 0.1308], ["Si", 0.375, 0.375, 0.1308], ["Si", 0.125, 0.625, 0.1308], ["Si", 0.375, 0.875, 0.1308], ["Si", 0.625, 0.125, 0.1308], ["Si", 0.875, 0.375, 0.1308], ["Si", 0.625, 0.625, 0.1308], ["Si", 0.875, 0.875, 0.1308], ["Si", 0.003, 0.9991, 0.0848], ["Si", 0.2489, 0.2487, 0.0852], ["Si", 0.0026, 0.4993, 0.0871], ["Si", 0.2521, 0.7484, 0.0846], ["Si", 0.5016, 0.9979, 0.0851], ["Si", 0.7555, 0.2458, 0.0897], ["Si", 0.499, 0.5021, 0.0869], ["Si", 0.7501, 0.7505, 0.0851], ["Si", 0.1227, 0.3737, 0.041], ["Si", 0.3777, 0.1276, 0.0412], ["Si", 0.1279, 0.8755, 0.0393], ["Si", 0.3789, 0.6203, 0.0388], ["Si", 0.6323, 0.3738, 0.0497], ["Si", 0.8785, 0.1305, 0.0427], ["Si", 0.6262, 0.8707, 0.0382], ["Si", 0.8828, 0.6278, 0.0434], ["Si", 0.9715, 0.2802, 0.9959], ["Si", 0.278, 0.9798, 0.9971], ["Si", 0.0242, 0.7266, 0.9954], ["Si", 0.2297, 0.5133, 0.9968], ["Si", 0.5284, 0.2436, 0.003], ["Si", 0.7304, 0.0306, 0.0011], ["Si", 0.4805, 0.7633, 0.9918], ["Si", 0.7666, 0.483, 0.006], ["O", 0.7558, 0.6803, 0.7326], ["O", 0.0247, 0.2365, 0.9494], ["O", 0.5071, 0.3194, 0.9595], ["O", 0.5254, 0.0074, 0.8127], ["O", 0.2879, 0.1704, 0.5606], ["Al", 0.8374, 0.7756, 0.7677], ["Al", 0.2745, 0.8836, 0.6234], ["O", 0.1108, 0.3511, 0.7036], ["O", 0.373, 0.5422, 0.6436], ["Al", 0.4473, 0.4046, 0.7694], ["O", 0.1311, 0.1232, 0.4521], ["O", 0.0084, 0.2828, 0.8467], ["O", 0.2201, 0.0371, 0.6212], ["Al", 0.5012, 0.0406, 0.8691], ["O", 0.2324, 0.0366, 0.9521], ["O", 0.7578, 0.5791, 0.543], ["Al", 0.9632, 0.9791, 0.8528], ["O", 0.3301, 0.4303, 0.7295], ["Al", 0.6995, 0.2647, 0.7396], ["O", 0.9872, 0.0463, 0.6994], ["O", 0.1797, 0.8913, 0.5605], ["O", 0.1168, 0.8515, 0.7168], ["O", 0.3919, 0.919, 0.8913], ["Ga", 0.0012, 0.1845, 0.8968], ["O", 0.7856, 0.0108, 0.9535], ["Ga", 0.3072, 0.2721, 0.8403], ["O", 0.6449, 0.9458, 0.8822], ["Al", 0.8972, 0.0512, 0.7478], ["Al", 0.0746, 0.3619, 0.6463], ["Al", 0.624, 0.755, 0.7087], ["Al", 0.9552, 0.3747, 0.7282], ["O", 0.7483, 0.8083, 0.4841], ["Al", 0.8538, 0.4502, 0.5235], ["O", 0.2893, 0.2904, 0.4814], ["O", 0.4478, 0.5267, 0.8074], ["Al", 0.0836, 0.1758, 0.6986], ["Al", 0.436, 0.7626, 0.8854], ["O", 0.7676, 0.6922, 0.901], ["O", 0.7393, 0.109, 0.7607], ["O", 0.5785, 0.5948, 0.7002], ["O", 0.8653, 0.0947, 0.8776], ["O", 0.6971, 0.2291, 0.6824], ["O", 0.3447, 0.9026, 0.6773], ["O", 0.9789, 0.7289, 0.7831], ["O", 0.3799, 0.7794, 0.8217], ["Al", 0.5521, 0.5158, 0.6516], ["O", 0.2271, 0.1193, 0.7135], ["O", 0.7621, 0.0373, 0.5316], ["O", 0.3647, 0.6922, 0.5589], ["Al", 0.0238, 0.8043, 0.5963], ["O", 0.6045, 0.4788, 0.889], ["O", 0.5612, 0.6121, 0.6007], ["O", 0.5168, 0.9628, 0.4845], ["Al", 0.3643, 0.3909, 0.5152], ["O", 0.9026, 0.8386, 0.8662], ["O", 0.9005, 0.826, 0.5546], ["O", 0.2477, 0.4676, 0.5488], ["Al", 0.2967, 0.4779, 0.8964], ["O", 0.4, 0.3601, 0.8814], ["Al", 0.3408, 0.4062, 0.6725], ["Ga", 0.37, 0.5361, 0.5846], ["O", 0.6325, 0.8152, 0.5524], ["Ga", 0.0428, 0.4568, 0.8383], ["Al", 0.2582, 0.0218, 0.8982], ["Al", 0.9564, 0.1032, 0.6112], ["O", 0.4669, 0.1117, 0.6386], ["O", 0.0912, 0.6726, 0.5571], ["Al", 0.4871, 0.9474, 0.653], ["O", 0.5917, 0.3853, 0.749], ["Al", 0.1032, 0.7198, 0.7512], ["Al", 0.6498, 0.9293, 0.5112], ["O", 0.9587, 0.7372, 0.6498], ["O", 0.2594, 0.773, 0.4828], ["Al", 0.5878, 0.5591, 0.8383], ["Al", 0.5047, 0.7546, 0.5801], ["Al", 0.0985, 0.512, 0.5661], ["O", 0.7467, 0.8625, 0.8056], ["O", 0.9823, 0.7564, 0.9472], ["O", 0.825, 0.236, 0.4862], ["O", 0.1141, 0.6168, 0.4482], ["O", 0.1316, 0.6239, 0.9897], ["Al", 0.047, 0.1931, 0.8], ["Al", 0.3185, 0.1696, 0.6158], ["Al", 0.6374, 0.4763, 0.5701], ["Al", 0.2426, 0.9557, 0.716], ["O", 0.1738, 0.762, 0.6289], ["O", 0.7016, 0.56, 0.8018], ["Al", 0.7801, 0.2051, 0.5407], ["Al", 0.0918, 0.6459, 0.6561], ["O", 0.1076, 0.603, 0.7094], ["Al", 0.3403, 0.1472, 0.7591], ["Al", 0.9173, 0.9716, 0.5275], ["O", 0.5118, 0.7159, 0.9402], ["Al", 0.1783, 0.0546, 0.5637], ["O", 0.2622, 0.465, 0.9492], ["O", 0.9959, 0.5755, 0.8731], ["O", 0.3364, 0.6288, 0.8793], ["O", 0.8031, 0.396, 0.7419], ["O", 0.977, 0.0407, 0.7996], ["Al", 0.4355, 0.8885, 0.7876], ["Ga", 0.1769, 0.484, 0.7463], ["Al", 0.6532, 0.9742, 0.7789], ["O", 0.4506, 0.4791, 0.4793], ["Al", 0.7268, 0.0676, 0.9062], ["O", 0.9706, 0.9569, 0.4768], ["Al", 0.7827, 0.3152, 0.6417], ["O", 0.2049, 0.1976, 0.7956], ["O", 0.6119, 0.86, 0.6669], ["O", 0.5592, 0.8572, 0.7507], ["O", 0.6003, 0.1726, 0.8912], ["Al", 0.9662, 0.8876, 0.682], ["O", 0.1011, 0.0421, 0.8773], ["O", 0.3767, 0.87, 0.984], ["O", 0.4928, 0.3602, 0.6669], ["O", 0.2127, 0.4347, 0.8477], ["O", 0.0385, 0.4374, 0.7768], ["O", 0.9753, 0.418, 0.5574], ["O", 0.9138, 0.3787, 0.6678], ["O", 0.6404, 0.1253, 0.4474], ["O", 0.8231, 0.1988, 0.5995], ["Al", 0.5328, 0.2088, 0.6783], ["Al", 0.5406, 0.3266, 0.9059], ["Al", 0.6953, 0.5265, 0.7474], ["O", 0.5782, 0.7111, 0.861], ["O", 0.217, 0.6299, 0.7795], ["O", 0.4138, 0.2664, 0.7938], ["O", 0.0131, 0.0786, 0.557], ["O", 0.8633, 0.3819, 0.9845], ["O", 0.8545, 0.8969, 0.7288], ["Al", 0.6414, 0.6134, 0.923], ["O", 0.3193, 0.9761, 0.7652], ["O", 0.258, 0.3063, 0.64], ["Al", 0.9306, 0.7019, 0.8983], ["O", 0.6855, 0.5508, 0.9704], ["O", 0.4803, 0.1505, 0.7261], ["Al", 0.2245, 0.7506, 0.5357], ["O", 0.9157, 0.4877, 0.4744], ["O", 0.4781, 0.4208, 0.5596], ["Al", 0.7252, 0.8124, 0.8625], ["O", 0.6824, 0.4332, 0.6243], ["O", 0.0483, 0.2022, 0.6412], ["O", 0.3504, 0.1256, 0.8687], ["O", 0.723, 0.3574, 0.5423], ["Al", 0.3244, 0.6291, 0.8212], ["O", 0.6196, 0.129, 0.9902], ["O", 0.6214, 0.6312, 0.4497], ["O", 0.1063, 0.5091, 0.6248], ["O", 0.9696, 0.9474, 0.6259], ["O", 0.4313, 0.8796, 0.6043], ["Al", 0.7728, 0.736, 0.5372], ["O", 0.9736, 0.2157, 0.7477]]}, "structure_after_r2scan": {"lattice_angstrom": [[10.88, 0.0, 0.0], [0.0, 10.88, 0.0], [0.0, 0.0, 31.186]], "sites_fractional": [["Si", 0.028, 0.0191, 0.4354], ["Si", 0.2262, 0.2312, 0.4388], ["Si", 0.9986, 0.523, 0.4346], ["Si", 0.2161, 0.7193, 0.4366], ["Si", 0.5286, 0.0289, 0.4369], ["Si", 0.7502, 0.2273, 0.4404], ["Si", 0.514, 0.5247, 0.437], ["Si", 0.715, 0.7373, 0.4347], ["Si", 0.116, 0.374, 0.3956], ["Si", 0.3744, 0.1295, 0.3962], ["Si", 0.1281, 0.8731, 0.393], ["Si", 0.3701, 0.6246, 0.3935], ["Si", 0.6328, 0.377, 0.3988], ["Si", 0.8815, 0.1234, 0.3931], ["Si", 0.6193, 0.8824, 0.3911], ["Si", 0.8683, 0.6372, 0.392], ["Si", 0.9998, 0.2514, 0.3487], ["Si", 0.255, 0.9999, 0.3501], ["Si", 0.9994, 0.7549, 0.3484], ["Si", 0.2467, 0.4959, 0.3501], ["Si", 0.5038, 0.2535, 0.3518], ["Si", 0.7534, 0.0007, 0.3488], ["Si", 0.495, 0.7501, 0.349], ["Si", 0.7493, 0.5, 0.3502], ["Si", 0.125, 0.125, 0.3053], ["Si", 0.375, 0.375, 0.3053], ["Si", 0.125, 0.625, 0.3053], ["Si", 0.375, 0.875, 0.3053], ["Si", 0.625, 0.125, 0.3053], ["Si", 0.875, 0.375, 0.3053], ["Si", 0.625, 0.625, 0.3053], ["Si", 0.875, 0.875, 0.3053], ["Si", 0.0, 0.0, 0.2616], ["Si", 0.25, 0.25, 0.2616], ["Si", 0.0, 0.5, 0.2616], ["Si", 0.25, 0.75, 0.2616], ["Si", 0.5, 0.0, 0.2616], ["Si", 0.75, 0.25, 0.2616], ["Si", 0.5, 0.5, 0.2616], ["Si", 0.75, 0.75, 0.2616], ["Si", 0.125, 0.375, 0.218], ["Si", 0.375, 0.125, 0.218], ["Si", 0.125, 0.875, 0.218], ["Si", 0.375, 0.625, 0.218], ["Si", 0.625, 0.375, 0.218], ["Si", 0.875, 0.125, 0.218], ["Si", 0.625, 0.875, 0.218], ["Si", 0.875, 0.625, 0.218], ["Si", 0.0, 0.25, 0.1744], ["Si", 0.25, 0.0, 0.1744], ["Si", 0.0, 0.75, 0.1744], ["Si", 0.25, 0.5, 0.1744], ["Si", 0.5, 0.25, 0.1744], ["Si", 0.75, 0.0, 0.1744], ["Si", 0.5, 0.75, 0.1744], ["Si", 0.75, 0.5, 0.1744], ["Si", 0.125, 0.125, 0.1308], ["Si", 0.375, 0.375, 0.1308], ["Si", 0.125, 0.625, 0.1308], ["Si", 0.375, 0.875, 0.1308], ["Si", 0.625, 0.125, 0.1308], ["Si", 0.875, 0.375, 0.1308], ["Si", 0.625, 0.625, 0.1308], ["Si", 0.875, 0.875, 0.1308], ["Si", 0.0023, 0.9986, 0.0853], ["Si", 0.2483, 0.2482, 0.0854], ["Si", 0.0024, 0.4983, 0.0873], ["Si", 0.2505, 0.7482, 0.0849], ["Si", 0.5005, 0.9973, 0.0853], ["Si", 0.7554, 0.2451, 0.0899], ["Si", 0.4989, 0.5015, 0.0875], ["Si", 0.7498, 0.7499, 0.0855], ["Si", 0.1207, 0.3712, 0.0409], ["Si", 0.3743, 0.1249, 0.0413], ["Si", 0.123, 0.8727, 0.0394], ["Si", 0.376, 0.6176, 0.0397], ["Si", 0.6291, 0.3712, 0.0503], ["Si", 0.8768, 0.1273, 0.0427], ["Si", 0.6236, 0.8682, 0.0385], ["Si", 0.8799, 0.6251, 0.0439], ["Si", 0.9681, 0.2774, 0.9967], ["Si", 0.2726, 0.9766, 0.9982], ["Si", 0.0194, 0.7223, 0.9962], ["Si", 0.2268, 0.5129, 0.998], ["Si", 0.5254, 0.2403, 0.0044], ["Si", 0.7269, 0.0275, 0.002], ["Si", 0.4743, 0.7614, 0.9939], ["Si", 0.7643, 0.4791, 0.0075], ["O", 0.7415, 0.6751, 0.7344], ["O", 0.0188, 0.2344, 0.9493], ["O", 0.4988, 0.3154, 0.9608], ["O", 0.5128, 0.0026, 0.8132], ["O", 0.2776, 0.166, 0.5609], ["Al", 0.8247, 0.77, 0.7689], ["Al", 0.2597, 0.8786, 0.6203], ["O", 0.0953, 0.3458, 0.7037], ["O", 0.3598, 0.5382, 0.6442], ["Al", 0.4329, 0.3982, 0.7698], ["O", 0.1283, 0.1215, 0.4534], ["O", 0.9904, 0.2752, 0.8472], ["O", 0.2062, 0.0334, 0.6211], ["Al", 0.4877, 0.0329, 0.8699], ["O", 0.2232, 0.0307, 0.9529], ["O", 0.7445, 0.567, 0.5416], ["Al", 0.9479, 0.9736, 0.8537], ["O", 0.3164, 0.4254, 0.7298], ["Al", 0.6853, 0.2591, 0.7395], ["O", 0.9707, 0.0407, 0.6993], ["O", 0.1822, 0.8867, 0.5614], ["O", 0.1031, 0.8458, 0.7175], ["O", 0.3781, 0.91, 0.8916], ["Ga", 0.9872, 0.1775, 0.8979], ["O", 0.7776, 0.002, 0.954], ["Ga", 0.2919, 0.2637, 0.8416], ["O", 0.6307, 0.9386, 0.8835], ["Al", 0.8834, 0.0455, 0.748], ["Al", 0.0589, 0.3562, 0.646], ["Al", 0.6115, 0.7485, 0.7092], ["Al", 0.9409, 0.3688, 0.7284], ["O", 0.7444, 0.8046, 0.4842], ["Al", 0.8402, 0.4311, 0.5205], ["O", 0.2858, 0.2891, 0.4812], ["O", 0.4345, 0.5207, 0.8077], ["Al", 0.0681, 0.1701, 0.6983], ["Al", 0.4251, 0.7546, 0.8883], ["O", 0.7535, 0.6848, 0.9011], ["O", 0.7254, 0.1033, 0.7605], ["O", 0.5671, 0.5875, 0.7008], ["O", 0.8506, 0.0888, 0.8786], ["O", 0.6817, 0.2235, 0.6825], ["O", 0.3287, 0.897, 0.6759], ["O", 0.9666, 0.7226, 0.7835], ["O", 0.3654, 0.7766, 0.8197], ["Al", 0.54, 0.5104, 0.6516], ["O", 0.2107, 0.1138, 0.7136], ["O", 0.7543, 0.0322, 0.5307], ["O", 0.3536, 0.6859, 0.5598], ["Al", 0.0051, 0.7943, 0.5981], ["O", 0.5917, 0.4732, 0.8902], ["O", 0.5512, 0.6077, 0.6016], ["O", 0.511, 0.9617, 0.484], ["Al", 0.3559, 0.3929, 0.5145], ["O", 0.8887, 0.8326, 0.8673], ["O", 0.8878, 0.8175, 0.5552], ["O", 0.2342, 0.4646, 0.5483], ["Al", 0.2862, 0.4712, 0.8971], ["O", 0.3892, 0.3528, 0.8817], ["Al", 0.327, 0.402, 0.6725], ["Ga", 0.3553, 0.5305, 0.5851], ["O", 0.6226, 0.8067, 0.5515], ["Ga", 0.028, 0.448, 0.8396], ["Al", 0.2449, 0.0139, 0.899], ["Al", 0.9453, 0.0943, 0.6114], ["O", 0.4526, 0.1058, 0.6391], ["O", 0.08, 0.6688, 0.5579], ["Al", 0.472, 0.9403, 0.6527], ["O", 0.578, 0.3782, 0.7505], ["Al", 0.0914, 0.7134, 0.7519], ["Al", 0.642, 0.9218, 0.5105], ["O", 0.9437, 0.7285, 0.6515], ["O", 0.2538, 0.7713, 0.4833], ["Al", 0.5748, 0.5529, 0.8393], ["Al", 0.4946, 0.7489, 0.58], ["Al", 0.0828, 0.5066, 0.5652], ["O", 0.7327, 0.8562, 0.8066], ["O", 0.9713, 0.7486, 0.9481], ["O", 0.8197, 0.25, 0.4884], ["O", 0.1121, 0.6141, 0.4495], ["O", 0.1305, 0.6242, 0.9891], ["Al", 0.031, 0.1875, 0.8005], ["Al", 0.3046, 0.1649, 0.616], ["Al", 0.6258, 0.4705, 0.5703], ["Al", 0.229, 0.9504, 0.7151], ["O", 0.1567, 0.7593, 0.6297], ["O", 0.6879, 0.5514, 0.8027], ["Al", 0.7674, 0.1975, 0.5413], ["Al", 0.0791, 0.6398, 0.6566], ["O", 0.0956, 0.5973, 0.71], ["Al", 0.3234, 0.1426, 0.7591], ["Al", 0.908, 0.9623, 0.5271], ["O", 0.5028, 0.7094, 0.9418], ["Al", 0.1697, 0.0495, 0.5627], ["O", 0.2619, 0.4634, 0.9506], ["O", 0.9816, 0.5689, 0.8736], ["O", 0.3233, 0.6231, 0.8786], ["O", 0.7892, 0.3906, 0.7419], ["O", 0.9601, 0.0354, 0.8004], ["Al", 0.4229, 0.8861, 0.7869], ["Ga", 0.1627, 0.4769, 0.7468], ["Al", 0.6406, 0.9687, 0.7795], ["O", 0.4468, 0.4815, 0.4803], ["Al", 0.7128, 0.0601, 0.9077], ["O", 0.9687, 0.9538, 0.4774], ["Al", 0.7685, 0.3077, 0.6414], ["O", 0.1888, 0.188, 0.7967], ["O", 0.5958, 0.8517, 0.6671], ["O", 0.5479, 0.853, 0.7509], ["O", 0.586, 0.1651, 0.8924], ["Al", 0.9524, 0.8805, 0.6828], ["O", 0.087, 0.035, 0.8783], ["O", 0.3726, 0.8684, 0.9842], ["O", 0.4785, 0.3555, 0.6672], ["O", 0.1952, 0.4192, 0.8513], ["O", 0.0252, 0.4292, 0.7776], ["O", 0.9597, 0.4106, 0.5576], ["O", 0.8989, 0.3703, 0.6678], ["O", 0.6379, 0.1289, 0.4509], ["O", 0.8106, 0.1886, 0.6002], ["Al", 0.5175, 0.2039, 0.6784], ["Al", 0.5281, 0.3195, 0.9071], ["Al", 0.6811, 0.5204, 0.748], ["O", 0.5627, 0.7058, 0.8609], ["O", 0.2026, 0.6208, 0.7808], ["O", 0.3955, 0.2613, 0.7942], ["O", 0.0033, 0.0676, 0.5577], ["O", 0.8601, 0.3789, 0.9852], ["O", 0.8414, 0.8904, 0.7297], ["Al", 0.6313, 0.6046, 0.9251], ["O", 0.3071, 0.9721, 0.7641], ["O", 0.244, 0.3016, 0.6403], ["Al", 0.9168, 0.6956, 0.8993], ["O", 0.6816, 0.5452, 0.9718], ["O", 0.4634, 0.1488, 0.7264], ["Al", 0.2145, 0.7445, 0.5355], ["O", 0.9127, 0.4895, 0.4753], ["O", 0.4647, 0.4173, 0.5603], ["Al", 0.7103, 0.8054, 0.8634], ["O", 0.6686, 0.4266, 0.6251], ["O", 0.0345, 0.1959, 0.6413], ["O", 0.3367, 0.1174, 0.8693], ["O", 0.7059, 0.3458, 0.545], ["Al", 0.3151, 0.6279, 0.8206], ["O", 0.6195, 0.1292, 0.9902], ["O", 0.6176, 0.6311, 0.4505], ["O", 0.0909, 0.5037, 0.6248], ["O", 0.9561, 0.9387, 0.6268], ["O", 0.4201, 0.8742, 0.6037], ["Al", 0.7618, 0.7245, 0.5359], ["O", 0.959, 0.2095, 0.7481]]}, "definitions": "The barrier for holes is the channel's valence edge less the insulator's, and that for electrons is the insulator's conduction edge less the channel's. By our own rule, the glass's valence edge passes over one filled level for every 20 anions, which in oxides usually puts it 0.2 to 0.7 eV under the highest, and with nitrogen can put it further. Its conduction edge passes over up to as many empty levels that are spread over fewer than ten atoms.", "run_times": ["r²SCAN and HSE06 on the channel's crystal in our DFT code (8 atoms): 26 s on 16 vCPUs (Intel Xeon).", "melt, quench and vibrations of the glass with PET-MAD, 6 runs (125 atoms): 2,882 to 3,469 s each on 4 vCPUs (AMD EPYC).", "r²SCAN relaxation of the glass in our DFT code, 6 runs (125 atoms): 82 to 259 s each on 16 vCPUs (AMD EPYC).", "levels of the glass in our DFT code, once with HSE06 and twice with dielectric-dependent PBE0, 6 runs (125 atoms): 186 to 327 s each on 16 vCPUs (AMD EPYC).", "melt and quench of the insulator on the channel with PET-MAD, 10 runs (239 atoms): 1,036 to 1,414 s each on 16 vCPUs (AMD EPYC).", "r²SCAN relaxation of the stack in our DFT code, 10 runs (239 atoms): 105 to 224 s each on 16 vCPUs (Intel Xeon)."]}